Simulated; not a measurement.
{"formula": "Rh2PdSi2", "space_group": "P4/mbm", "property": "electric field gradients and quadrupole couplings", "method": {"name": "r²SCAN", "program": "our DFT code", "known_error": "In our tests on 74 crystals, 83 quadrupole couplings of various elements lay typically 10% from the measured ones, and within 25% four times in five, though small ones can be far off."}, "notes": ["The gradients are for atoms at rest. Vzz is the tensor's principal value of largest size. A coupling is the size of eQVzz/h, for the isotope's tabulated quadrupole moment Q (Stone, IAEA, INDC(NDS)-0833, 2021).", "The gradient at Pd is what is left of large parts that cancel. In our repeats of gradients over 0.3 × 10²¹ V/m² that passed our other checks, our DFT code's and VASP's sizes differed by over a quarter at 3 of 36 sites of Pd and 12 of 55 of Pt."], "caution": "Some of these results are doubtful; see the notes after them.", "structure": {"cell": {"a": 6.922, "c": 2.787}, "sites": [["Rh", "4g", 0.1439, 0.6439, 0], ["Pd", "2b", 0, 0, 0.5], ["Si", "4h", 0.348, 0.848, 0.5]], "relaxed_in": "r²SCAN", "starting_structure": "a calculated one from the Alexandria database"}, "values": {"sites": {"Rh": {"Vzz_1e21_V_per_m2": 1.68, "asymmetry": 0.08}, "Pd": {"Vzz_1e21_V_per_m2": -6.18, "asymmetry": 0.0, "Vzz_axis": "along c (towards a neighbouring Pd)", "isotope": "105Pd", "quadrupole_coupling_size_MHz": 98.6, "highest_NQR_line_MHz": 29.6}, "Si": {"Vzz_1e21_V_per_m2": -2.65, "asymmetry": 0.88}}}, "ground_state": {"method": "r²SCAN", "program": "our DFT code", "energy_above_hull_meV_per_atom": 58, "magnetic_order": "none"}, "notes_on_the_results": {"notes": ["By Löwdin's projections, Pd's d orbitals hold 9.37 electrons, and dxy + dx²−y² − (dxz + dyz)/2 − dz² is −0.16, with z along the axis of Vzz. These counts move charge from anions to cations, so they compare only between sites with like neighbours, and to about 0.03 electron. A positive imbalance makes Vzz more positive, but uneven p orbitals, which aren't counted, often outweigh it.", "At Rh and Si, a coarser mesh of k-points may change the gradient by up to a quarter, or by 0.04 × 10²¹ V/m² where it is small.", "Where the asymmetry is near 1, Vzz's sign and axis say little."]}, "run_times": {"this_property": ["Our DFT code, r²SCAN single point with electric field gradients (10 atoms, 2,940 k-points): 13 s on 16 vCPUs (AMD EPYC).", "Our DFT code, r²SCAN single point with electric field gradients (10 atoms, 1,372 k-points): 26 s on 4 vCPUs (AMD EPYC).", "Our DFT code, r²SCAN single point (10 atoms, 600 k-points): 23 s on 4 vCPUs (AMD EPYC).", "Together these used 6.7 vCPU-minutes."]}}